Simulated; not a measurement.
{"film": "amorphous In–Ga–Zn oxide (In:Ga:Zn = 1:3:2)", "defect": "one added H", "method": "Plane-wave PAW DFT in VASP 6.6.1, with the potentials In_d, Ga_d_GW, Zn, O and H, at 450 eV, in a periodic amorphous cell of about 72 metal atoms, made self-consistent at the one k-point (¼, ¼, ¼). Each run begins with a rough one in PBEsol, which in a charged cell gives a BRMIX warning, as it starts from neutral atoms. Every run is a single point at a structure that r²SCAN relaxed in our DFT code, in a cell that a learned potential had quenched. A defect's structure is a minimum from a search about one site. It needn't be the lowest there, nor its charge the stable one. The cell has one defect for about 100 O, and a uniform background cancels any charge. Its O are matched to the perfect film's by the least movement, which also names any vacant site, and a distance from the defect is from the nearest of that site and its H. r²SCAN and LAK are meta-GGAs, and HSE06 is a screened hybrid. A shift is a core electron's binding energy, as XPS sees it, less its element's mean in the perfect cell. An initial-state shift has no hole, and is that of the depth of r²SCAN's 1s level, for the metals too. A shift with the hole comes from the cost in total energy of taking an electron from one atom's O 1s, In 3d, Ga 2p or Zn 2p shell and out of the cell, while the valence electrons relax, without spin, and the atoms and the other core electrons are held. That cost less the 1s level's depth is set against its mean over eight O, or two atoms of that metal, drawn at random from the perfect cell, and the difference is added to the initial-state shift. A defect's cell is aligned with the perfect one on the levels of the half of the atoms that lie furthest from the defect. The atoms described are any hydroxyl's O, the nearest metal to any H on metal and, where electrons are trapped, the nearby metal or pair of metals whose spheres gain most s electrons in r²SCAN. Beside an H, those must also match the metals that hold the electrons in our DFT code. If that leaves no O or no metal, the most changed one is added, which is that within 4 Å whose 1s level the defect moves most, up or down. In, Ga and Zn count as bonded to O within 2.65, 2.35 and 2.5 Å, and to H within 2.45, 2.2 and 2.25, and H to O within 1.3.", "film's_making": "The film is modelled by 8 cubic, periodic and stoichiometric cells of 168 atoms, with no surface and no hydrogen of their own. A learned potential cooled each from a melt, at 10 K/ps from 1,900 to 700 K, at no pressure. r²SCAN relaxed the cells to zero pressure, though a cube keeps a shear stress of about 1 GPa, and aged them: it put a vacancy (neutral, and +2) or a proton at each O, or a hydride beside each metal atom, relaxed, undid that and relaxed again, and kept any form that was over 0.04 eV lower with no O–O or metal–metal bond. A wider search can still find lower ones. A sputtered or ALD film isn't made so, and its structure may differ.", "known_errors": "An initial-state shift can have the wrong sign beside a defect: in our first 450 or so defects, r²SCAN's hole added 0.4 to 1.0 eV at a hydroxyl, and took 0.3 to 1.0 eV from a metal with trapped electrons, 0.2 ± 0.1 from a hydride's metal and 0.1 ± 0.2 from an O beside a vacancy. Beside a charged defect that was alone, with no free carriers, the shifts would be roughly 0.2 eV higher for each positive charge and lower for each negative one, which can be 100% of them, and that isn't added. The few drawn atoms leave the zero of the shifts with a hole unsure by about 0.04 eV, or 8% of a shift of 0.5 eV. In five defects' cells, a cutoff of 600 eV or four k-points moved r²SCAN's shifts by at most 0.01 eV, or 2% of their mean size. Between gases, such shifts were within about 5% of those of PySCF with all electrons, though each metal had only two or three gases. No larger cell was tried, and no second code has repeated a film.", "lab_check": "Against hydroxyls' measured O 1s shifts in eight crystalline hydroxides and oxyhydroxides, r²SCAN's were 14% (0.16 eV) off on average, mostly too small, which passes our bar of 25%. LAK's and HSE06's were 12% off. In amorphous InGaZnO₄, ZnGa₂O₄ and ZnAl₂O₄, seven separations of O 1s from a metal's line, less the same in that metal's own oxide, were 92% (0.23 eV) off in r²SCAN, which misses that bar, though the sources themselves scatter by 0.1 to 0.3 eV. The shifts of metal–metal bonds in GaSe and InSe had the right sign and were 33% too small, but are too few for a test. No shift at a vacancy or a hydride was checked.", "series": "XPS shifts: added H atoms in amorphous In–Ga–Zn oxide (In:Ga:Zn = 1:3:2)", "cell": {"name": "cell 8, site 142", "atoms_with_no_defect": "In12 Ga36 Zn24 O96", "side_Å": 12.84, "film's_density_g/cm³": 5.48}, "charge": "+1", "hydrogen_is": "a hydroxyl", "atoms_within_4_Å_of_the_defect_or_described_below,_by_their_numbers_in_this_cell,_xyz_in_Å": "H 168: 0.00 0.00 0.00; O 144: 0.70 0.67 0.11; O 140: -1.62 -0.62 -0.55; Ga 41: 0.19 2.43 0.19; Zn 62: 2.56 0.20 0.06; Ga 16: -2.18 1.03 -1.17; Ga 32: -1.10 -2.17 -1.54; O 97: 1.73 -1.50 1.75; O 142: -1.65 2.37 0.05; O 134: 0.24 -2.86 -0.50; Zn 58: -2.54 -0.97 1.29; Zn 64: 0.25 -2.72 1.43; Zn 70: 1.35 -0.26 3.07; O 139: -1.30 1.68 -2.65; O 86: 2.94 -1.50 -0.85; O 138: -1.39 -2.15 2.28; O 151: -0.30 -1.58 -3.10; O 74: -0.02 1.10 3.38; Zn 67: -0.23 0.25 -3.57; O 119: -2.97 0.70 2.18; O 76: 0.93 3.26 1.63; O 93: 1.19 3.44 -0.95; Ga 45: 1.94 -3.04 -1.14; O 124: 3.52 1.08 -1.37", "atoms": [{"line": "O 1s of atom 144", "is": "a hydroxyl's O", "neighbours_(and_how_many_O_each_metal_has)": "Ga at 1.83 Å (4 O), Zn at 1.92 Å (4 O); H at 0.981 Å", "from_the_defect_Å": 0.98, "in_the_perfect_film": "Ga at 1.80 Å (4 O), Zn at 1.87 Å (4 O), Zn at 1.99 Å (3 O)", "moved_from_there_Å": 0.44, "initial-state_shift_in_r²SCAN_eV": 0.96, "of_which_the_change_from_the_perfect_film_eV": 1.11, "shift_with_the_hole_eV": {"r²SCAN": 1.7, "LAK": 1.85, "HSE06": 1.74}}, {"line": "Ga 2p of atom 41", "is": "the most changed metal within 4 Å", "neighbours": "O at 1.82, 1.82, 1.83 and 1.84 Å; nearest metal Ga at 2.81 Å", "from_the_defect_Å": 2.44, "in_the_perfect_film": "O at 1.80, 1.84, 1.84 and 1.87 Å; nearest metal Ga at 2.80 Å", "moved_from_there_Å": 0.16, "initial-state_shift_in_r²SCAN_eV": 0.33, "of_which_the_change_from_the_perfect_film_eV": 0.35, "shift_with_the_hole_eV": {"r²SCAN": 0.46, "LAK": 0.46, "HSE06": 0.5}}], "other_atoms_within_4_Å": {"columns": "the atom (and its neighbours), its distance from the defect in Å, its initial-state shift in r²SCAN, and the change in that from the perfect film, in eV", "rows": ["O 140 (Ga2Zn) 1.82 0.49 0.33", "Zn 62 (4 O) 2.57 -0.30 0.03", "Ga 16 (4 O) 2.67 0.39 0.12", "Ga 32 (4 O) 2.88 0.05 0.14", "O 97 (InZn2) 2.88 -0.47 0.24", "O 142 (Ga3) 2.89 1.09 0.09", "O 134 (Ga2Zn) 2.92 0.00 0.02", "Zn 58 (4 O) 3.01 -0.36 0.06", "Zn 64 (4 O) 3.08 -0.48 0.02", "Zn 70 (4 O, was 3 O) 3.36 0.78 0.23", "O 139 (InGaZn2) 3.40 0.48 -0.01", "O 86 (InGa2Zn) 3.41 -0.03 0.01", "O 138 (GaZn2) 3.43 -0.32 -0.04", "O 151 (Ga2Zn) 3.49 0.27 0.07", "O 74 (Ga2Zn) 3.55 0.48 -0.04", "Zn 67 (4 O) 3.59 0.35 0.02", "O 119 (GaZn2) 3.75 -0.23 0.03", "O 76 (Ga3) 3.76 0.32 0.21", "O 93 (InGa2) 3.76 0.10 0.05", "Ga 45 (4 O) 3.78 -0.17 0.02", "O 124 (InGaZn, was InGa2Zn) 3.93 -0.66 -0.21"]}, "initial-state_shifts_in_r²SCAN_of_the_cell's_95_O_other_than_a_hydroxyl's": {"mean_change_from_the_perfect_film_of_the_13_within_4_Å_eV": 0.06, "greatest_eV": {"here": 1.09, "at_the_same_sites_in_the_perfect_film": 1.01}, "number_over_+0.8_eV": {"here": 3, "at_the_same_sites_in_the_perfect_film": 2}}, "rough_addition_to_the_shifts_beside_the_defect_if_it_were_alone,_with_no_background_or_free_carriers,_as_a_point_charge_in_the_film's_calculated_static_permittivity_eV": 0.23, "mean_seconds_for_one_hole_on_16_vCPUs,_with_the_last_two_starting_from_r²SCAN's_orbitals": {"the start in PBEsol": 294, "r²SCAN": 434, "LAK": 384, "HSE06": 2726}, "run_times": ["r²SCAN ground state, with core levels and field gradients, in VASP, 2 runs (168 to 169 atoms): 512 to 898 s each on 16 vCPUs (AMD EPYC, Intel Xeon).", "single points with a core hole in r²SCAN, then LAK, then HSE06, in VASP, 2 runs (169 atoms): 3,581 to 4,100 s each on 16 vCPUs (AMD EPYC, Intel Xeon).", "LAK ground state, with core levels and field gradients, in VASP (169 atoms): 802 s on 16 vCPUs (AMD EPYC).", "HSE06 ground state, with core levels and field gradients, in VASP (169 atoms): 2,835 s on 16 vCPUs (Intel Xeon)."]}